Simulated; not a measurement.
{"formula": "CoNiAs", "space_group": "Amm2", "property": "magnetic ground state among collinear orders", "method": {"name": "r²SCAN", "program": "dft", "known_error": "On metals of V to Ni other than oxides and halides in our tests, it told rightly whether a magnet has a net moment or is an antiferromagnet in 82 of 96, made strong magnets' net moments 14% too large on average, and gave moments to 13 of 22 that have no magnetic order. Its competing phases and elements may have used one too. Put on one zero, their energies agreed within 0.13 meV per atom in nine of ten, but about one magnetic run in fifty ended in another state."}, "notes": ["The moments are spins alone, and a site's is that within a sphere whose radius is about 0.4 of its atom's shortest bond.", "A label such as Co1 counts that element's sites, in the structure's order.", "r²SCAN puts the magnetic metals Cr, Fe and Co too low in energy beside many of their compounds, so one that has been made can seem unstable, most of all where that element is among its competing phases.", "r²SCAN can give a metal moments that are too large, or that the real one lacks, and can choose the wrong order."], "caution": "Some of these results are doubtful; see the notes after them.", "structure": {"cell": {"a": 3.513, "b": 10.289, "c": 6.078}, "sites": [["Co", "2a", 0, 0, 0], ["Co", "4d", 0, 0.208, 0.4221], ["Ni", "2b", 0.5, 0, 0.3503], ["Ni", "4e", 0.5, 0.126, 0.7366], ["As", "2a", 0, 0, 0.6028], ["As", "4e", 0.5, 0.1673, 0.1098]], "relaxed_in": "r²SCAN", "starting_structure": "a calculated one from the Materials Project"}, "values": {"magnetic_order": "antiferromagnetic", "kind_of_order_is_decided_in_this_method": true, "net_moment_μB_per_formula_unit": 0.0, "site_moments_μB": {"Co1": [1.39, -1.39], "Co2": [1.25, -1.25]}, "list_of_orders": [{"order": "the ground state's order (spins opposed in 2/3 of the Co–Co pairs at 3.18 Å, all at 3.51 Å, 2/3 at 4.17 Å and 2/3 at 6.01 Å)", "energy_meV_per_magnetic_atom": -141}, {"order": "spins opposed in 2/3 of the Co–Co pairs at 3.18 Å, none at 3.51 Å, none at 4.17 Å and 2/3 at 6.01 Å", "energy_meV_per_magnetic_atom": -120}, {"order": "spins opposed in 2/3 of the Co–Co pairs at 3.18 Å, all at 3.51 Å, 2/3 at 4.17 Å and none at 6.01 Å", "energy_meV_per_magnetic_atom": -111}, {"order": "spins opposed in 2/3 of the Co–Co pairs at 3.18 Å, all at 3.51 Å, none at 4.17 Å and 2/3 at 6.01 Å", "energy_meV_per_magnetic_atom": -100}, {"order": "parallel spins", "energy_meV_per_magnetic_atom": 0}]}, "ground_state": {"method": "r²SCAN", "program": "dft", "energy_above_hull_meV_per_atom": 112}, "notes_on_the_results": {"notes": ["By their coarse meshes of k-points, the list's energies can be several meV off.", "The crystal's relaxation began in space group P-62m with 9 atoms in the primitive cell, and didn't keep that symmetry.", "Another structure of this formula, one from OQMD in space group P4/nmm, lies 40 meV per atom below the crystal.", "Spins are parallel out to 3.04 Å, and opposed in all of the Co2–Co2 pairs at 3.16 Å and in all of the Co1–Co2 pairs at 3.34 Å. The spins form alternating (102) layers, 2.3 Å apart. In the usual hexagonal axes of the undistorted crystal, they are (111) layers.", "This is the lowest state found from 15 collinear starts. The list's distances and energies, per Co, are from rougher runs with fewer k-points, on one structure close to the final one. With the two compared states relaxed and with the full k-points, this state lies 96 meV per Co below the state without moments. The list leaves out further states, from −90 up."]}}